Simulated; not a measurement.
{"material": "amorphous Si₀.₈Hf₀.₂O₁.₄₅N₀.₃₆ on GaN", "family": "amorphous insulators on GaN and silicon carbide", "design": {"channel": "GaN", "host": "Si", "guest": "Hf", "share": 0.2, "nitrogen": 0.2}, "what": "one periodic stack of amorphous Si₀.₈Hf₀.₂O₁.₄₅N₀.₃₆ and GaN(0001), with two interfaces", "formula": "Ga120Hf9H18N138O72Si36", "method": "Quenched from the melt with the learned potential PET-MAD, and partly relaxed in r²SCAN with the channel's inner planes held. The barriers use this stack's line-up, HSE06 edges for the channel, and dielectric-dependent PBE0 edges for the vibrating glass. The channel is two mirrored halves, whose backs are capped with hydrogen and face each other across a gap.", "check_against_measurements": {"summary": "Barriers for holes were compared with 18 photoemission values from three groups, mostly of simple oxides on GaN. A change of insulator within one group's values was 0.63 eV off, against 1.03 eV for predicting no change, but among the metal oxides alone it was hardly better than predicting no change. Barriers for electrons failed the same check (1.6 eV off, no better than no change), and oxynitrides, the interface's own dipole and the other properties are unchecked.", "properties": {"barrier for holes": {"bar": "missed, with an error in a change of 0.63 eV, where 0.5 was allowed and predicting no change gives 1.03", "least_change_taken_as_resolved": "0.65 eV"}}, "failed": {"barrier for electrons": "an error in a change of 1.63 eV, against a bar of 0.50 and 1.60 for predicting no change"}}, "known_limit": "Against 12 measured cases on GaN and SiC, ten of this method's conduction edges were within about 0.8 eV, as often high as low. MgO's was about 3 eV too low, and that of an oxide of Al and Ti 1.5 eV too high. So a change in the barrier for electrons between insulators was no better than predicting none.", "caveats": ["By our own rule, a cell is partly crystallised if its cations' strongest Bragg peak is over half a perfect crystal's. Glassy ones have 0.15 to 0.4 of it, and some lie between.", "The hybrid's gaps of these glasses can miss those of real films by about 2 eV either way. Silica's is 9.9 eV against a measured 8.9 (Afanas'ev and Stesmans, 2000), and MgO's barriers on GaN are 2.3 eV for holes and 0.1 for electrons, against a measured 1.2 and 2.8 (Supardan and colleagues, 2019)."], "against_photoemission": "This very pair wasn't compared. In the check's SiO₂ on GaN, the barrier for holes is within 0.1 eV of the median of 2 series of measurements (whose values span 1.2 eV). Nitrogen moves the valence edge, and this design may miss by another amount.", "quench_ps": 13.8, "partly_crystallised": false, "strongest_bragg_peak_of_the_cations": 0.229, "barriers_ev": {"electrons": 3.639, "holes": 0.058}, "r2scan_gap_at_one_k_point_ev": 0.322, "largest_force_left_ev_angstrom": 0.067, "structure_from_learned_potential": {"lattice_angstrom": [[9.567, 5.524, 0.0], [-9.567, 5.524, 0.0], [0.0, 0.0, 47.951]], "sites_fractional": [["Ga", 0.0217, 0.509, 0.5862], ["Ga", 0.1727, 0.8423, 0.5784], ["Ga", 0.9969, 0.0074, 0.584], ["Ga", 0.1679, 0.3312, 0.5859], ["Ga", 0.3333, 0.6586, 0.587], ["Ga", 0.3307, 0.1715, 0.5864], ["Ga", 0.4948, 0.5105, 0.585], ["Ga", 0.6689, 0.839, 0.5856], ["Ga", 0.5035, 0.9994, 0.5853], ["Ga", 0.6569, 0.3261, 0.589], ["Ga", 0.8328, 0.6638, 0.5797], ["Ga", 0.8294, 0.1697, 0.5833], ["N", 0.1717, 0.6771, 0.5702], ["N", 0.3384, 0.0088, 0.5719], ["N", 0.1641, 0.1664, 0.5705], ["N", 0.3263, 0.4958, 0.5701], ["N", 0.4967, 0.8277, 0.5722], ["N", 0.4982, 0.3418, 0.5737], ["N", 0.67, 0.6693, 0.5716], ["N", 0.8321, 0.0025, 0.5701], ["N", 0.6635, 0.1697, 0.5709], ["N", 0.8388, 0.4971, 0.5764], ["N", 0.9997, 0.837, 0.5738], ["N", 0.0018, 0.3364, 0.5726], ["Ga", 0.1679, 0.6664, 0.5299], ["Ga", 0.3367, 0.0036, 0.5304], ["Ga", 0.1671, 0.1679, 0.5306], ["Ga", 0.332, 0.4993, 0.5305], ["Ga", 0.499, 0.832, 0.5315], ["Ga", 0.4997, 0.3347, 0.5321], ["Ga", 0.6649, 0.667, 0.5304], ["Ga", 0.8325, 0.0001, 0.5303], ["Ga", 0.6661, 0.167, 0.5309], ["Ga", 0.8335, 0.4965, 0.5315], ["Ga", 1.0, 0.8352, 0.5297], ["Ga", 0.0009, 0.3332, 0.5313], ["N", 0.0, 0.5, 0.5176], ["N", 0.1667, 0.8333, 0.5176], ["N", 0.0, 0.0, 0.5176], ["N", 0.1667, 0.3333, 0.5176], ["N", 0.3333, 0.6667, 0.5176], ["N", 0.3333, 0.1667, 0.5176], ["N", 0.5, 0.5, 0.5176], ["N", 0.6667, 0.8333, 0.5176], ["N", 0.5, 0.0, 0.5176], ["N", 0.6667, 0.3333, 0.5176], ["N", 0.8333, 0.6667, 0.5176], ["N", 0.8333, 0.1667, 0.5176], ["Ga", 0.0, 0.5, 0.4768], ["Ga", 0.1667, 0.8333, 0.4768], ["Ga", 0.0, 0.0, 0.4768], ["Ga", 0.1667, 0.3333, 0.4768], ["Ga", 0.3333, 0.6667, 0.4768], ["Ga", 0.3333, 0.1667, 0.4768], ["Ga", 0.5, 0.5, 0.4768], ["Ga", 0.6667, 0.8333, 0.4768], ["Ga", 0.5, 0.0, 0.4768], ["Ga", 0.6667, 0.3333, 0.4768], ["Ga", 0.8333, 0.6667, 0.4768], ["Ga", 0.8333, 0.1667, 0.4768], ["N", 0.1667, 0.6667, 0.4635], ["N", 0.3333, 1.0, 0.4635], ["N", 0.1667, 0.1667, 0.4635], ["N", 0.3333, 0.5, 0.4635], ["N", 0.5, 0.8333, 0.4635], ["N", 0.5, 0.3333, 0.4635], ["N", 0.6667, 0.6667, 0.4635], ["N", 0.8333, 1.0, 0.4635], ["N", 0.6667, 0.1667, 0.4635], ["N", 0.8333, 0.5, 0.4635], ["N", 0.0, 0.8333, 0.4635], ["N", 1.0, 0.3333, 0.4635], ["Ga", 0.1667, 0.6667, 0.4226], ["Ga", 0.3333, 1.0, 0.4226], ["Ga", 0.1667, 0.1667, 0.4226], ["Ga", 0.3333, 0.5, 0.4226], ["Ga", 0.5, 0.8333, 0.4226], ["Ga", 0.5, 0.3333, 0.4226], ["Ga", 0.6667, 0.6667, 0.4226], ["Ga", 0.8333, 1.0, 0.4226], ["Ga", 0.6667, 0.1667, 0.4226], ["Ga", 0.8333, 0.5, 0.4226], ["Ga", 0.0, 0.8333, 0.4226], ["Ga", 1.0, 0.3333, 0.4226], ["N", 0.0, 0.5, 0.4093], ["N", 0.1667, 0.8333, 0.4093], ["N", 0.0, 0.0, 0.4093], ["N", 0.1667, 0.3333, 0.4093], ["N", 0.3333, 0.6667, 0.4093], ["N", 0.3333, 0.1667, 0.4093], ["N", 0.5, 0.5, 0.4093], ["N", 0.6667, 0.8333, 0.4093], ["N", 0.5, 0.0, 0.4093], ["N", 0.6667, 0.3333, 0.4093], ["N", 0.8333, 0.6667, 0.4093], ["N", 0.8333, 0.1667, 0.4093], ["Ga", 0.0, 0.5, 0.3685], ["Ga", 0.1667, 0.8333, 0.3685], ["Ga", 0.0, 0.0, 0.3685], ["Ga", 0.1667, 0.3333, 0.3685], ["Ga", 0.3333, 0.6667, 0.3685], ["Ga", 0.3333, 0.1667, 0.3685], ["Ga", 0.5, 0.5, 0.3685], ["Ga", 0.6667, 0.8333, 0.3685], ["Ga", 0.5, 0.0, 0.3685], ["Ga", 0.6667, 0.3333, 0.3685], ["Ga", 0.8333, 0.6667, 0.3685], ["Ga", 0.8333, 0.1667, 0.3685], ["N", 0.1667, 0.6667, 0.3551], ["N", 0.3333, 1.0, 0.3551], ["N", 0.1667, 0.1667, 0.3551], ["N", 0.3333, 0.5, 0.3551], ["N", 0.5, 0.8333, 0.3551], ["N", 0.5, 0.3333, 0.3551], ["N", 0.6667, 0.6667, 0.3551], ["N", 0.8333, 1.0, 0.3551], ["N", 0.6667, 0.1667, 0.3551], ["N", 0.8333, 0.5, 0.3551], ["N", 0.0, 0.8333, 0.3551], ["N", 1.0, 0.3333, 0.3551], ["H", 0.3333, 1.0, 0.3339], ["H", 0.1667, 0.1667, 0.3339], ["H", 0.3333, 0.5, 0.3339], ["H", 0.5, 0.8333, 0.3339], ["H", 0.6667, 0.6667, 0.3339], ["H", 0.6667, 0.1667, 0.3339], ["H", 0.8333, 0.5, 0.3339], ["H", 0.0, 0.8333, 0.3339], ["H", 1.0, 0.3333, 0.3339], ["Ga", 0.0092, 0.5021, 0.0017], ["Ga", 0.1671, 0.8257, 0.9967], ["Ga", 0.0031, 0.0021, 0.0004], ["Ga", 0.171, 0.3319, 0.9987], ["Ga", 0.3424, 0.6735, 0.0049], ["Ga", 0.3356, 0.167, 0.002], ["Ga", 0.5023, 0.4976, 0.0002], ["Ga", 0.6736, 0.8419, 0.0038], ["Ga", 0.5035, 0.0069, 0.002], ["Ga", 0.67, 0.3341, 0.0001], ["Ga", 0.8272, 0.6732, 0.9977], ["Ga", 0.8412, 0.1694, 0.0], ["N", 0.1701, 0.6682, 0.0147], ["N", 0.3293, 0.9949, 0.0127], ["N", 0.1703, 0.1689, 0.0132], ["N", 0.3351, 0.4989, 0.0124], ["N", 0.5061, 0.8424, 0.0157], ["N", 0.5034, 0.3335, 0.0145], ["N", 0.6638, 0.6675, 0.0144], ["N", 0.843, 0.0075, 0.0155], ["N", 0.674, 0.1697, 0.0136], ["N", 0.8388, 0.5066, 0.01], ["N", 0.0021, 0.8308, 0.011], ["N", 0.0087, 0.3368, 0.0141], ["Ga", 0.1664, 0.6676, 0.0549], ["Ga", 0.3319, 0.9982, 0.054], ["Ga", 0.1667, 0.1671, 0.0542], ["Ga", 0.3333, 0.4984, 0.0542], ["Ga", 0.5014, 0.8353, 0.0557], ["Ga", 0.5006, 0.3335, 0.0547], ["Ga", 0.6664, 0.6662, 0.0547], ["Ga", 0.8352, 0.0019, 0.0551], ["Ga", 0.6683, 0.1671, 0.0543], ["Ga", 0.8338, 0.5014, 0.0533], ["Ga", 0.0005, 0.8326, 0.053], ["Ga", 0.0014, 0.3334, 0.0545], ["N", 0.0, 0.5, 0.0675], ["N", 0.1667, 0.8333, 0.0675], ["N", 0.0, 0.0, 0.0675], ["N", 0.1667, 0.3333, 0.0675], ["N", 0.3333, 0.6667, 0.0675], ["N", 0.3333, 0.1667, 0.0675], ["N", 0.5, 0.5, 0.0675], ["N", 0.6667, 0.8333, 0.0675], ["N", 0.5, 0.0, 0.0675], ["N", 0.6667, 0.3333, 0.0675], ["N", 0.8333, 0.6667, 0.0675], ["N", 0.8333, 0.1667, 0.0675], ["Ga", 0.0, 0.5, 0.1083], ["Ga", 0.1667, 0.8333, 0.1083], ["Ga", 0.0, 0.0, 0.1083], ["Ga", 0.1667, 0.3333, 0.1083], ["Ga", 0.3333, 0.6667, 0.1083], ["Ga", 0.3333, 0.1667, 0.1083], ["Ga", 0.5, 0.5, 0.1083], ["Ga", 0.6667, 0.8333, 0.1083], ["Ga", 0.5, 0.0, 0.1083], ["Ga", 0.6667, 0.3333, 0.1083], ["Ga", 0.8333, 0.6667, 0.1083], ["Ga", 0.8333, 0.1667, 0.1083], ["N", 0.1667, 0.6667, 0.1217], ["N", 0.3333, 1.0, 0.1217], ["N", 0.1667, 0.1667, 0.1217], ["N", 0.3333, 0.5, 0.1217], ["N", 0.5, 0.8333, 0.1217], ["N", 0.5, 0.3333, 0.1217], ["N", 0.6667, 0.6667, 0.1217], ["N", 0.8333, 1.0, 0.1217], ["N", 0.6667, 0.1667, 0.1217], ["N", 0.8333, 0.5, 0.1217], ["N", 0.0, 0.8333, 0.1217], ["N", 1.0, 0.3333, 0.1217], ["Ga", 0.1667, 0.6667, 0.1625], ["Ga", 0.3333, 1.0, 0.1625], ["Ga", 0.1667, 0.1667, 0.1625], ["Ga", 0.3333, 0.5, 0.1625], ["Ga", 0.5, 0.8333, 0.1625], ["Ga", 0.5, 0.3333, 0.1625], ["Ga", 0.6667, 0.6667, 0.1625], ["Ga", 0.8333, 1.0, 0.1625], ["Ga", 0.6667, 0.1667, 0.1625], ["Ga", 0.8333, 0.5, 0.1625], ["Ga", 0.0, 0.8333, 0.1625], ["Ga", 1.0, 0.3333, 0.1625], ["N", 0.0, 0.5, 0.1758], ["N", 0.1667, 0.8333, 0.1758], ["N", 0.0, 0.0, 0.1758], ["N", 0.1667, 0.3333, 0.1758], ["N", 0.3333, 0.6667, 0.1758], ["N", 0.3333, 0.1667, 0.1758], ["N", 0.5, 0.5, 0.1758], ["N", 0.6667, 0.8333, 0.1758], ["N", 0.5, 0.0, 0.1758], ["N", 0.6667, 0.3333, 0.1758], ["N", 0.8333, 0.6667, 0.1758], ["N", 0.8333, 0.1667, 0.1758], ["Ga", 0.0, 0.5, 0.2167], ["Ga", 0.1667, 0.8333, 0.2167], ["Ga", 0.0, 0.0, 0.2167], ["Ga", 0.1667, 0.3333, 0.2167], ["Ga", 0.3333, 0.6667, 0.2167], ["Ga", 0.3333, 0.1667, 0.2167], ["Ga", 0.5, 0.5, 0.2167], ["Ga", 0.6667, 0.8333, 0.2167], ["Ga", 0.5, 0.0, 0.2167], ["Ga", 0.6667, 0.3333, 0.2167], ["Ga", 0.8333, 0.6667, 0.2167], ["Ga", 0.8333, 0.1667, 0.2167], ["N", 0.1667, 0.6667, 0.23], ["N", 0.3333, 1.0, 0.23], ["N", 0.1667, 0.1667, 0.23], ["N", 0.3333, 0.5, 0.23], ["N", 0.5, 0.8333, 0.23], ["N", 0.5, 0.3333, 0.23], ["N", 0.6667, 0.6667, 0.23], ["N", 0.8333, 1.0, 0.23], ["N", 0.6667, 0.1667, 0.23], ["N", 0.8333, 0.5, 0.23], ["N", 0.0, 0.8333, 0.23], ["N", 1.0, 0.3333, 0.23], ["H", 0.3333, 1.0, 0.2513], ["H", 0.1667, 0.1667, 0.2513], ["H", 0.3333, 0.5, 0.2513], ["H", 0.5, 0.8333, 0.2513], ["H", 0.6667, 0.6667, 0.2513], ["H", 0.6667, 0.1667, 0.2513], ["H", 0.8333, 0.5, 0.2513], ["H", 0.0, 0.8333, 0.2513], ["H", 1.0, 0.3333, 0.2513], ["O", 0.8889, 0.2296, 0.9636], ["O", 0.6588, 0.4179, 0.7358], ["O", 0.0893, 0.5043, 0.9628], ["O", 0.7137, 0.0002, 0.9214], ["Si", 0.7609, 0.5826, 0.7312], ["Hf", 0.2911, 0.2445, 0.9248], ["Hf", 0.5347, 0.8816, 0.9416], ["Si", 0.8242, 0.0208, 0.6355], ["O", 0.1569, 0.1626, 0.7818], ["N", 0.0197, 0.5399, 0.6921], ["N", 0.5546, 0.1378, 0.7552], ["Si", 0.0855, 0.0708, 0.8888], ["Si", 0.7475, 0.119, 0.6894], ["N", 0.8426, 0.0487, 0.6706], ["O", 0.7717, 0.3261, 0.892], ["O", 0.328, 0.9951, 0.6618], ["Si", 0.2779, 0.9072, 0.6897], ["Si", 0.2959, 0.1486, 0.78], ["O", 0.4703, 0.2145, 0.9189], ["N", 0.4643, 0.0686, 0.8624], ["O", 0.4984, 0.0361, 0.9617], ["O", 0.8892, 0.7867, 0.8243], ["O", 0.8649, 0.1955, 0.8574], ["O", 0.8879, 0.7933, 0.9128], ["O", 0.3621, 0.7236, 0.9675], ["Si", 0.3891, 0.4486, 0.8685], ["O", 0.4975, 0.9745, 0.6222], ["O", 0.6773, 0.5421, 0.917], ["N", 0.8857, 0.5317, 0.8177], ["O", 0.6509, 0.3578, 0.7883], ["Hf", 0.7726, 0.0341, 0.882], ["O", 0.0497, 0.5122, 0.8726], ["O", 0.4372, 0.6888, 0.7736], ["O", 0.1872, 0.5813, 0.8261], ["N", 0.7759, 0.2217, 0.8054], ["O", 0.927, 0.6363, 0.7405], ["O", 0.5037, 0.4771, 0.9618], ["N", 0.1763, 0.3217, 0.6262], ["O", 0.1327, 0.1225, 0.6701], ["Si", 0.5844, 0.7693, 0.8543], ["O", 0.5376, 0.7821, 0.7207], ["O", 0.0476, 0.2894, 0.8161], ["Hf", 0.9533, 0.9613, 0.6849], ["O", 0.483, 0.3765, 0.873], ["N", 0.8168, 0.6242, 0.6974], ["O", 0.7735, 0.1232, 0.7227], ["O", 0.3539, 0.4463, 0.9077], ["Si", 0.9817, 0.6572, 0.7078], ["O", 0.0004, 0.3645, 0.9166], ["N", 0.758, 0.8609, 0.8633], ["O", 0.7636, 0.7024, 0.9619], ["O", 0.3698, 0.8489, 0.7477], ["Si", 0.7642, 0.3739, 0.8121], ["O", 0.2604, 0.1301, 0.6218], ["O", 0.2935, 0.7653, 0.8671], ["O", 0.1611, 0.3135, 0.9563], ["Si", 0.1486, 0.6469, 0.8527], ["O", 0.9429, 0.0545, 0.9039], ["N", 0.5785, 0.9944, 0.6816], ["N", 0.5341, 0.9553, 0.8014], ["O", 0.8379, 0.901, 0.7194], ["O", 0.9523, 0.2095, 0.7657], ["Si", 0.2109, 0.451, 0.819], ["O", 0.1971, 0.2359, 0.8875], ["O", 0.3612, 0.1364, 0.8091], ["O", 0.9858, 0.4004, 0.6433], ["Si", 0.1496, 0.4474, 0.6397], ["Si", 0.3773, 0.7069, 0.7442], ["Hf", 0.5357, 0.1121, 0.6505], ["O", 0.4732, 0.6095, 0.6159], ["Hf", 0.5789, 0.2707, 0.8777], ["O", 0.8036, 0.1381, 0.6204], ["O", 0.6913, 0.9073, 0.9683], ["O", 0.9909, 0.0037, 0.9629], ["Si", 0.414, 0.6151, 0.9087], ["Si", 0.4991, 0.8268, 0.6883], ["N", 0.6925, 0.8989, 0.7677], ["Si", 0.8892, 0.4226, 0.6663], ["Si", 0.191, 0.5769, 0.6964], ["N", 0.7541, 0.2641, 0.6749], ["O", 0.4153, 0.2815, 0.7621], ["O", 0.2765, 0.6319, 0.9205], ["O", 0.3526, 0.1714, 0.9633], ["O", 0.2651, 0.0084, 0.7629], ["O", 0.9319, 0.5724, 0.913], ["N", 0.7074, 0.8556, 0.6244], ["Si", 0.8034, 0.6401, 0.6628], ["Si", 0.1521, 0.1643, 0.6374], ["O", 0.1095, 0.8176, 0.6989], ["N", 0.5542, 0.7033, 0.9304], ["Si", 0.5564, 0.8228, 0.7921], ["Hf", 0.7336, 0.1053, 0.7642], ["Si", 0.4988, 0.1815, 0.9508], ["O", 0.5624, 0.9011, 0.8663], ["O", 0.6495, 0.3055, 0.8385], ["Si", 0.9347, 0.4416, 0.8972], ["O", 0.0741, 0.738, 0.8475], ["Hf", 0.5182, 0.1081, 0.8191], ["Si", 0.8928, 0.9165, 0.8401], ["O", 0.686, 0.6654, 0.7437], ["O", 0.8497, 0.5325, 0.6496], ["Si", 0.8338, 0.6371, 0.9021], ["O", 0.321, 0.7746, 0.6882], ["O", 0.2259, 0.5086, 0.6695], ["N", 0.3023, 0.4147, 0.8399], ["N", 0.2518, 0.5774, 0.7272], ["Si", 0.2148, 0.6617, 0.9496], ["O", 0.4369, 0.9132, 0.9101], ["O", 0.9083, 0.8083, 0.6581], ["O", 0.1572, 0.7646, 0.959], ["Si", 0.0942, 0.2668, 0.7819], ["Si", 0.0291, 0.34, 0.9482], ["Si", 0.5897, 0.7031, 0.6396], ["O", 0.1869, 0.5663, 0.6148], ["Si", 0.6221, 0.6006, 0.9425], ["Si", 0.7003, 0.8183, 0.7386], ["O", 0.567, 0.744, 0.821], ["Si", 0.5702, 0.299, 0.759], ["O", 0.8768, 0.0296, 0.8197], ["O", 0.6554, 0.6052, 0.6491], ["O", 0.8196, 0.6162, 0.8684], ["Si", 0.3919, 0.0046, 0.7462], ["Si", 0.8822, 0.1815, 0.8244], ["N", 0.4709, 0.6318, 0.8747], ["O", 0.6409, 0.3078, 0.9627], ["Hf", 0.8403, 0.9099, 0.9376], ["O", 0.1674, 0.0441, 0.9145], ["O", 0.5172, 0.7241, 0.6672], ["O", 0.9868, 0.0459, 0.6234], ["O", 0.3583, 0.0192, 0.7137], ["O", 0.0376, 0.9978, 0.8587], ["O", 0.2201, 0.4288, 0.785], ["Si", 0.9094, 0.66, 0.8379], ["O", 0.5924, 0.2689, 0.6239], ["Si", 0.4225, 0.914, 0.8764]]}, "structure_after_r2scan": {"lattice_angstrom": [[9.567, 5.524, 0.0], [-9.567, 5.524, 0.0], [0.0, 0.0, 47.951]], "sites_fractional": [["Ga", 0.0181, 0.5022, 0.587], ["Ga", 0.1712, 0.8381, 0.5795], ["Ga", 0.9942, 0.0023, 0.5842], ["Ga", 0.1642, 0.3244, 0.5862], ["Ga", 0.3314, 0.652, 0.5883], ["Ga", 0.3287, 0.1652, 0.5874], ["Ga", 0.4904, 0.505, 0.5847], ["Ga", 0.6654, 0.8332, 0.5855], ["Ga", 0.5, 0.9935, 0.5858], ["Ga", 0.6505, 0.3172, 0.5898], ["Ga", 0.8295, 0.659, 0.5807], ["Ga", 0.8261, 0.1631, 0.5837], ["N", 0.1691, 0.6723, 0.571], ["N", 0.336, 0.0045, 0.5718], ["N", 0.1621, 0.1611, 0.5706], ["N", 0.3216, 0.4901, 0.5699], ["N", 0.4939, 0.8223, 0.5721], ["N", 0.4946, 0.3369, 0.5738], ["N", 0.6667, 0.6637, 0.5714], ["N", 0.8296, 0.997, 0.57], ["N", 0.6605, 0.1637, 0.5711], ["N", 0.8344, 0.4913, 0.5765], ["N", 0.9972, 0.8319, 0.5736], ["N", 0.9979, 0.3302, 0.5726], ["Ga", 0.1679, 0.6662, 0.5306], ["Ga", 0.3362, 0.0031, 0.5309], ["Ga", 0.167, 0.1675, 0.5309], ["Ga", 0.3313, 0.4989, 0.5306], ["Ga", 0.4984, 0.8313, 0.5318], ["Ga", 0.499, 0.334, 0.5324], ["Ga", 0.6649, 0.6666, 0.5306], ["Ga", 0.8323, 0.9997, 0.5304], ["Ga", 0.6656, 0.1662, 0.5312], ["Ga", 0.8331, 0.4956, 0.5321], ["Ga", 0.9998, 0.8347, 0.5303], ["Ga", 0.0005, 0.3324, 0.5316], ["N", 0.0, 0.5, 0.5176], ["N", 0.1667, 0.8333, 0.5176], ["N", 0.0, 0.0, 0.5176], ["N", 0.1667, 0.3333, 0.5176], ["N", 0.3333, 0.6667, 0.5176], ["N", 0.3333, 0.1667, 0.5176], ["N", 0.5, 0.5, 0.5176], ["N", 0.6667, 0.8333, 0.5176], ["N", 0.5, 0.0, 0.5176], ["N", 0.6667, 0.3333, 0.5176], ["N", 0.8333, 0.6667, 0.5176], ["N", 0.8333, 0.1667, 0.5176], ["Ga", 0.0, 0.5, 0.4768], ["Ga", 0.1667, 0.8333, 0.4768], ["Ga", 0.0, 0.0, 0.4768], ["Ga", 0.1667, 0.3333, 0.4768], ["Ga", 0.3333, 0.6667, 0.4768], ["Ga", 0.3333, 0.1667, 0.4768], ["Ga", 0.5, 0.5, 0.4768], ["Ga", 0.6667, 0.8333, 0.4768], ["Ga", 0.5, 0.0, 0.4768], ["Ga", 0.6667, 0.3333, 0.4768], ["Ga", 0.8333, 0.6667, 0.4768], ["Ga", 0.8333, 0.1667, 0.4768], ["N", 0.1667, 0.6667, 0.4635], ["N", 0.3333, 1.0, 0.4635], ["N", 0.1667, 0.1667, 0.4635], ["N", 0.3333, 0.5, 0.4635], ["N", 0.5, 0.8333, 0.4635], ["N", 0.5, 0.3333, 0.4635], ["N", 0.6667, 0.6667, 0.4635], ["N", 0.8333, 1.0, 0.4635], ["N", 0.6667, 0.1667, 0.4635], ["N", 0.8333, 0.5, 0.4635], ["N", 0.0, 0.8333, 0.4635], ["N", 1.0, 0.3333, 0.4635], ["Ga", 0.1667, 0.6667, 0.4226], ["Ga", 0.3333, 1.0, 0.4226], ["Ga", 0.1667, 0.1667, 0.4226], ["Ga", 0.3333, 0.5, 0.4226], ["Ga", 0.5, 0.8333, 0.4226], ["Ga", 0.5, 0.3333, 0.4226], ["Ga", 0.6667, 0.6667, 0.4226], ["Ga", 0.8333, 1.0, 0.4226], ["Ga", 0.6667, 0.1667, 0.4226], ["Ga", 0.8333, 0.5, 0.4226], ["Ga", 0.0, 0.8333, 0.4226], ["Ga", 1.0, 0.3333, 0.4226], ["N", 0.0, 0.5, 0.4093], ["N", 0.1667, 0.8333, 0.4093], ["N", 0.0, 0.0, 0.4093], ["N", 0.1667, 0.3333, 0.4093], ["N", 0.3333, 0.6667, 0.4093], ["N", 0.3333, 0.1667, 0.4093], ["N", 0.5, 0.5, 0.4093], ["N", 0.6667, 0.8333, 0.4093], ["N", 0.5, 0.0, 0.4093], ["N", 0.6667, 0.3333, 0.4093], ["N", 0.8333, 0.6667, 0.4093], ["N", 0.8333, 0.1667, 0.4093], ["Ga", 0.0, 0.5, 0.3685], ["Ga", 0.1667, 0.8333, 0.3685], ["Ga", 0.0, 0.0, 0.3685], ["Ga", 0.1667, 0.3333, 0.3685], ["Ga", 0.3333, 0.6667, 0.3685], ["Ga", 0.3333, 0.1667, 0.3685], ["Ga", 0.5, 0.5, 0.3685], ["Ga", 0.6667, 0.8333, 0.3685], ["Ga", 0.5, 0.0, 0.3685], ["Ga", 0.6667, 0.3333, 0.3685], ["Ga", 0.8333, 0.6667, 0.3685], ["Ga", 0.8333, 0.1667, 0.3685], ["N", 0.1667, 0.6667, 0.3551], ["N", 0.3333, 1.0, 0.3551], ["N", 0.1667, 0.1667, 0.3551], ["N", 0.3333, 0.5, 0.3551], ["N", 0.5, 0.8333, 0.3551], ["N", 0.5, 0.3333, 0.3551], ["N", 0.6667, 0.6667, 0.3551], ["N", 0.8333, 1.0, 0.3551], ["N", 0.6667, 0.1667, 0.3551], ["N", 0.8333, 0.5, 0.3551], ["N", 0.0, 0.8333, 0.3551], ["N", 1.0, 0.3333, 0.3551], ["H", 0.3333, 1.0, 0.3339], ["H", 0.1667, 0.1667, 0.3339], ["H", 0.3333, 0.5, 0.3339], ["H", 0.5, 0.8333, 0.3339], ["H", 0.6667, 0.6667, 0.3339], ["H", 0.6667, 0.1667, 0.3339], ["H", 0.8333, 0.5, 0.3339], ["H", 0.0, 0.8333, 0.3339], ["H", 1.0, 0.3333, 0.3339], ["Ga", 0.0073, 0.5036, 0.0014], ["Ga", 0.1682, 0.8266, 0.9958], ["Ga", 0.0048, 0.0046, 0.9989], ["Ga", 0.1674, 0.3333, 0.999], ["Ga", 0.3413, 0.6719, 0.0044], ["Ga", 0.3369, 0.1692, 0.9991], ["Ga", 0.5043, 0.4994, 0.0005], ["Ga", 0.6749, 0.8426, 0.0025], ["Ga", 0.5042, 0.0052, 0.0015], ["Ga", 0.6691, 0.3341, 0.9998], ["Ga", 0.8276, 0.6749, 0.9966], ["Ga", 0.8388, 0.1719, 0.0001], ["N", 0.1703, 0.6692, 0.0145], ["N", 0.3305, 0.9974, 0.0117], ["N", 0.1725, 0.1697, 0.0125], ["N", 0.336, 0.4994, 0.0129], ["N", 0.5066, 0.8415, 0.0151], ["N", 0.502, 0.332, 0.0142], ["N", 0.6667, 0.6705, 0.0142], ["N", 0.8436, 0.0091, 0.0145], ["N", 0.6715, 0.1693, 0.0141], ["N", 0.8371, 0.5077, 0.0102], ["N", 0.0028, 0.8324, 0.0105], ["N", 0.0056, 0.3385, 0.0147], ["Ga", 0.1664, 0.6677, 0.0546], ["Ga", 0.3318, 0.999, 0.0532], ["Ga", 0.1674, 0.167, 0.0535], ["Ga", 0.3333, 0.4985, 0.054], ["Ga", 0.5017, 0.8354, 0.0552], ["Ga", 0.4998, 0.3325, 0.0542], ["Ga", 0.6669, 0.6669, 0.0543], ["Ga", 0.8355, 0.0022, 0.0544], ["Ga", 0.6678, 0.1671, 0.0543], ["Ga", 0.8335, 0.5016, 0.053], ["Ga", 0.0005, 0.8328, 0.0524], ["Ga", 0.0008, 0.3336, 0.0545], ["N", 0.0, 0.5, 0.0675], ["N", 0.1667, 0.8333, 0.0675], ["N", 0.0, 0.0, 0.0675], ["N", 0.1667, 0.3333, 0.0675], ["N", 0.3333, 0.6667, 0.0675], ["N", 0.3333, 0.1667, 0.0675], ["N", 0.5, 0.5, 0.0675], ["N", 0.6667, 0.8333, 0.0675], ["N", 0.5, 0.0, 0.0675], ["N", 0.6667, 0.3333, 0.0675], ["N", 0.8333, 0.6667, 0.0675], ["N", 0.8333, 0.1667, 0.0675], ["Ga", 0.0, 0.5, 0.1083], ["Ga", 0.1667, 0.8333, 0.1083], ["Ga", 0.0, 0.0, 0.1083], ["Ga", 0.1667, 0.3333, 0.1083], ["Ga", 0.3333, 0.6667, 0.1083], ["Ga", 0.3333, 0.1667, 0.1083], ["Ga", 0.5, 0.5, 0.1083], ["Ga", 0.6667, 0.8333, 0.1083], ["Ga", 0.5, 0.0, 0.1083], ["Ga", 0.6667, 0.3333, 0.1083], ["Ga", 0.8333, 0.6667, 0.1083], ["Ga", 0.8333, 0.1667, 0.1083], ["N", 0.1667, 0.6667, 0.1217], ["N", 0.3333, 1.0, 0.1217], ["N", 0.1667, 0.1667, 0.1217], ["N", 0.3333, 0.5, 0.1217], ["N", 0.5, 0.8333, 0.1217], ["N", 0.5, 0.3333, 0.1217], ["N", 0.6667, 0.6667, 0.1217], ["N", 0.8333, 1.0, 0.1217], ["N", 0.6667, 0.1667, 0.1217], ["N", 0.8333, 0.5, 0.1217], ["N", 0.0, 0.8333, 0.1217], ["N", 1.0, 0.3333, 0.1217], ["Ga", 0.1667, 0.6667, 0.1625], ["Ga", 0.3333, 1.0, 0.1625], ["Ga", 0.1667, 0.1667, 0.1625], ["Ga", 0.3333, 0.5, 0.1625], ["Ga", 0.5, 0.8333, 0.1625], ["Ga", 0.5, 0.3333, 0.1625], ["Ga", 0.6667, 0.6667, 0.1625], ["Ga", 0.8333, 1.0, 0.1625], ["Ga", 0.6667, 0.1667, 0.1625], ["Ga", 0.8333, 0.5, 0.1625], ["Ga", 0.0, 0.8333, 0.1625], ["Ga", 1.0, 0.3333, 0.1625], ["N", 0.0, 0.5, 0.1758], ["N", 0.1667, 0.8333, 0.1758], ["N", 0.0, 0.0, 0.1758], ["N", 0.1667, 0.3333, 0.1758], ["N", 0.3333, 0.6667, 0.1758], ["N", 0.3333, 0.1667, 0.1758], ["N", 0.5, 0.5, 0.1758], ["N", 0.6667, 0.8333, 0.1758], ["N", 0.5, 0.0, 0.1758], ["N", 0.6667, 0.3333, 0.1758], ["N", 0.8333, 0.6667, 0.1758], ["N", 0.8333, 0.1667, 0.1758], ["Ga", 0.0, 0.5, 0.2167], ["Ga", 0.1667, 0.8333, 0.2167], ["Ga", 0.0, 0.0, 0.2167], ["Ga", 0.1667, 0.3333, 0.2167], ["Ga", 0.3333, 0.6667, 0.2167], ["Ga", 0.3333, 0.1667, 0.2167], ["Ga", 0.5, 0.5, 0.2167], ["Ga", 0.6667, 0.8333, 0.2167], ["Ga", 0.5, 0.0, 0.2167], ["Ga", 0.6667, 0.3333, 0.2167], ["Ga", 0.8333, 0.6667, 0.2167], ["Ga", 0.8333, 0.1667, 0.2167], ["N", 0.1667, 0.6667, 0.23], ["N", 0.3333, 1.0, 0.23], ["N", 0.1667, 0.1667, 0.23], ["N", 0.3333, 0.5, 0.23], ["N", 0.5, 0.8333, 0.23], ["N", 0.5, 0.3333, 0.23], ["N", 0.6667, 0.6667, 0.23], ["N", 0.8333, 1.0, 0.23], ["N", 0.6667, 0.1667, 0.23], ["N", 0.8333, 0.5, 0.23], ["N", 0.0, 0.8333, 0.23], ["N", 1.0, 0.3333, 0.23], ["H", 0.3333, 1.0, 0.2513], ["H", 0.1667, 0.1667, 0.2513], ["H", 0.3333, 0.5, 0.2513], ["H", 0.5, 0.8333, 0.2513], ["H", 0.6667, 0.6667, 0.2513], ["H", 0.6667, 0.1667, 0.2513], ["H", 0.8333, 0.5, 0.2513], ["H", 0.0, 0.8333, 0.2513], ["H", 1.0, 0.3333, 0.2513], ["O", 0.8675, 0.2305, 0.9638], ["O", 0.6208, 0.3758, 0.7312], ["O", 0.073, 0.5075, 0.9624], ["O", 0.7071, 0.9831, 0.9191], ["Si", 0.7284, 0.5415, 0.729], ["Hf", 0.3316, 0.2383, 0.917], ["Hf", 0.53, 0.8625, 0.9399], ["Si", 0.8121, 0.0058, 0.6359], ["O", 0.1372, 0.1307, 0.7835], ["N", 0.0002, 0.5151, 0.6911], ["N", 0.5316, 0.1078, 0.7578], ["Si", 0.0813, 0.0978, 0.8822], ["Si", 0.7271, 0.0939, 0.6895], ["N", 0.8286, 0.0293, 0.6708], ["O", 0.7724, 0.327, 0.8891], ["O", 0.3054, 0.9669, 0.6627], ["Si", 0.2571, 0.879, 0.6908], ["Si", 0.2774, 0.1185, 0.7817], ["O", 0.4961, 0.1924, 0.9168], ["N", 0.4874, 0.0479, 0.8616], ["O", 0.5053, 0.0262, 0.9616], ["O", 0.886, 0.774, 0.8224], ["O", 0.8405, 0.1711, 0.8565], ["O", 0.891, 0.7914, 0.9108], ["O", 0.3572, 0.7111, 0.9668], ["Si", 0.3415, 0.3897, 0.8624], ["O", 0.4726, 0.95, 0.6219], ["O", 0.6806, 0.5382, 0.916], ["N", 0.8745, 0.5097, 0.8177], ["O", 0.6565, 0.3582, 0.7829], ["Hf", 0.7511, 0.0017, 0.8792], ["O", 0.046, 0.4968, 0.8711], ["O", 0.4134, 0.6545, 0.7741], ["O", 0.1864, 0.5569, 0.8252], ["N", 0.7527, 0.2003, 0.8046], ["O", 0.8929, 0.5946, 0.7396], ["O", 0.5282, 0.4806, 0.9637], ["N", 0.1669, 0.3067, 0.6261], ["O", 0.1161, 0.1012, 0.6701], ["Si", 0.5595, 0.7183, 0.8556], ["O", 0.5143, 0.7538, 0.7205], ["O", 0.0301, 0.2609, 0.8161], ["Hf", 0.9353, 0.9373, 0.6852], ["O", 0.4328, 0.3178, 0.8777], ["N", 0.7938, 0.5932, 0.6958], ["O", 0.7452, 0.0907, 0.7229], ["O", 0.3406, 0.4176, 0.9213], ["Si", 0.9573, 0.6268, 0.7077], ["O", 0.9924, 0.359, 0.9173], ["N", 0.739, 0.8245, 0.8619], ["O", 0.7736, 0.7066, 0.96], ["O", 0.3478, 0.8189, 0.7488], ["Si", 0.7474, 0.3588, 0.8097], ["O", 0.245, 0.1109, 0.6216], ["O", 0.2825, 0.7485, 0.8657], ["O", 0.1376, 0.3145, 0.9609], ["Si", 0.1426, 0.6278, 0.8504], ["O", 0.9409, 0.0592, 0.9006], ["N", 0.559, 0.9685, 0.6806], ["N", 0.5238, 0.9223, 0.8012], ["O", 0.8083, 0.8644, 0.7174], ["O", 0.9254, 0.1636, 0.7661], ["Si", 0.2073, 0.4288, 0.8148], ["O", 0.1879, 0.2686, 0.8786], ["O", 0.3449, 0.099, 0.8099], ["O", 0.9711, 0.3806, 0.6422], ["Si", 0.1358, 0.4296, 0.6398], ["Si", 0.3533, 0.6764, 0.7451], ["Hf", 0.5124, 0.0858, 0.6511], ["O", 0.4616, 0.6013, 0.6151], ["Hf", 0.5812, 0.2521, 0.8746], ["O", 0.7888, 0.1202, 0.6201], ["O", 0.6909, 0.895, 0.9662], ["O", 0.9981, 0.004, 0.9613], ["Si", 0.3947, 0.5748, 0.9105], ["Si", 0.4797, 0.801, 0.6886], ["N", 0.6711, 0.8585, 0.7673], ["Si", 0.8718, 0.3986, 0.6656], ["Si", 0.1713, 0.5526, 0.6966], ["N", 0.7361, 0.2388, 0.6739], ["O", 0.3955, 0.2524, 0.7637], ["O", 0.2668, 0.6135, 0.9206], ["O", 0.3646, 0.1704, 0.9595], ["O", 0.2416, 0.9798, 0.7631], ["O", 0.936, 0.5709, 0.9116], ["N", 0.6967, 0.8416, 0.6242], ["Si", 0.7876, 0.6167, 0.6615], ["Si", 0.1393, 0.1475, 0.6379], ["O", 0.0885, 0.7886, 0.7], ["N", 0.5467, 0.6858, 0.9283], ["Si", 0.5387, 0.7847, 0.7927], ["Hf", 0.7109, 0.067, 0.7648], ["Si", 0.5122, 0.1715, 0.95], ["O", 0.5387, 0.8464, 0.8697], ["O", 0.6222, 0.2928, 0.8348], ["Si", 0.9344, 0.4365, 0.8963], ["O", 0.0714, 0.7211, 0.8436], ["Hf", 0.5118, 0.078, 0.8171], ["Si", 0.8721, 0.8952, 0.8379], ["O", 0.6532, 0.6247, 0.741], ["O", 0.8334, 0.5088, 0.6479], ["Si", 0.8362, 0.6336, 0.9006], ["O", 0.3013, 0.7478, 0.688], ["O", 0.2096, 0.487, 0.6697], ["N", 0.3158, 0.3893, 0.8292], ["N", 0.2297, 0.5501, 0.7272], ["Si", 0.2103, 0.6564, 0.9489], ["O", 0.4206, 0.8943, 0.9105], ["O", 0.8938, 0.7863, 0.6577], ["O", 0.1654, 0.7701, 0.9582], ["Si", 0.0687, 0.2297, 0.7823], ["Si", 0.0136, 0.339, 0.9496], ["Si", 0.5788, 0.6888, 0.6393], ["O", 0.1767, 0.551, 0.615], ["Si", 0.6279, 0.5986, 0.9418], ["Si", 0.6744, 0.781, 0.7378], ["O", 0.5419, 0.7034, 0.8219], ["Si", 0.5499, 0.2718, 0.7581], ["O", 0.8403, 0.002, 0.8183], ["O", 0.6433, 0.5865, 0.6462], ["O", 0.8201, 0.6091, 0.8671], ["Si", 0.3701, 0.975, 0.7477], ["Si", 0.8606, 0.1605, 0.8235], ["N", 0.4308, 0.5688, 0.875], ["O", 0.6471, 0.3021, 0.9626], ["Hf", 0.8486, 0.9105, 0.9356], ["O", 0.1785, 0.064, 0.9027], ["O", 0.5043, 0.7023, 0.6672], ["O", 0.975, 0.0323, 0.6232], ["O", 0.3423, 0.9899, 0.7146], ["O", 0.0199, 0.0079, 0.8539], ["O", 0.1856, 0.3952, 0.781], ["Si", 0.9046, 0.6454, 0.8361], ["O", 0.5665, 0.2398, 0.6225], ["Si", 0.4157, 0.888, 0.8768]]}, "definitions": "The barrier for holes is the channel's valence edge less the insulator's, and that for electrons is the insulator's conduction edge less the channel's. By our own rule, the glass's valence edge passes over one filled level for every 20 anions, which in oxides usually puts it 0.2 to 0.7 eV under the highest, and with nitrogen can put it further. Its conduction edge passes over up to as many empty levels that are spread over fewer than ten atoms.", "run_times": ["r²SCAN and HSE06 on the channel's crystal (4 atoms): 11 s on 16 vCPUs (Intel Xeon).", "melt, quench and vibrations of the glass with PET-MAD, 6 runs (113 atoms): 1,126 to 2,571 s each on 4 vCPUs (AMD EPYC, Intel Xeon).", "r²SCAN relaxation of the glass in the DFT code, 6 runs (113 atoms): 165 to 603 s each on 16 vCPUs (AMD EPYC, Intel Xeon).", "levels of the glass in the DFT code, once with HSE06 and twice with dielectric-dependent PBE0, 6 runs (113 atoms): 257 to 1,004 s each on 16 vCPUs (AMD EPYC, Intel Xeon).", "melt and quench of the insulator on the channel with PET-MAD, 10 runs (303 atoms): 689 to 1,974 s each on 16 vCPUs (AMD EPYC, Intel Xeon).", "r²SCAN relaxation of the stack in the DFT code, 10 runs (393 atoms): 379 to 1,707 s each on 16 vCPUs (AMD EPYC, Intel Xeon)."]}